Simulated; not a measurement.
{"formula": "ZnIn2Se2S2", "space_group": "P1", "property": "point defect", "of": {"defect": "In vacancy", "site": ["In", "1a", 0.5019, 0.4864, 0.0034]}, "method": {"name": "r²SCAN+rVV10 supercell at one k-point, searched from several starting structures in PBEsol, corrected for its size, and set against HSE06's band edges", "program": "VASP 6.6.1, with our DFT code for the band edges and the permittivity, and pydefect 0.10.1 for the correction", "known_error": "This sort of defect wasn't checked systematically, but donors' levels deeper than 0.1 eV were 0.4 eV from measured ones on average, and anion vacancies' 0.6 eV, and localised holes were up to 0.8 eV too deep; formation energies were 0.5 eV off for Schottky and Frenkel pairs, nearly all in halides, and a like calculation of neutral oxygen vacancies was 0.8 eV off."}, "notes": ["Charges from +3 to −3 were calculated, in a supercell of 49 atoms whose images lie 10.5 Å apart. There, at one mean-value k-point, away from Γ, VASP relaxed 52 defect structures with PBEsol, and then, with r²SCAN+rVV10, the best at each charge that the defect held. A relaxation stops, often at its first step in the second functional, once it is predicted to gain under 4 meV more in the first or 8 meV in the second, and that gain is counted. One that runs out of steps may have up to 50 meV left. The size correction (after Kumagai and Oba) uses a static permittivity of 9.3 to 10.2 by axis. Of two sites it is on the one that is lowest at a charge of −3, by 0.07 eV in PBEsol. Its other charges were started only there, and on another site its levels may differ.", "The remaining notes are on the crystal's structure and ground state.", "The gap in r²SCAN+rVV10 is typically 20 to 30% too narrow, by our tests."], "caution": "Some of these results are doubtful; see the notes after them.", "structure": {"cell": {"a": 5.554, "b": 5.603, "c": 6.878, "alpha": 113.34, "beta": 113.83, "gamma": 89.97}, "sites": [["Zn", "1a", 0, 0, 0], ["In", "1a", 0.5019, 0.4864, 0.0034], ["In", "1a", 0.7421, 0.2404, 0.5018], ["Se", "1a", 0.1322, 0.6447, 0.7328], ["Se", "1a", 0.9236, 0.8591, 0.2698], ["S", "1a", 0.3499, 0.3689, 0.2528], ["S", "1a", 0.6189, 0.0925, 0.7507]], "relaxed_in": "r²SCAN+rVV10", "starting_structure": "a calculated one from the Open Quantum Materials Database"}, "values": {"host_band_gap_eV": 2.18, "stable_charges": [3, 2, 1, -1, -2, -3], "transition_levels": [{"charges": "+3/+2", "above_valence_band_eV": 0.04, "below_conduction_band_eV": 2.15}, {"charges": "+2/+1", "above_valence_band_eV": 0.26, "below_conduction_band_eV": 1.93}, {"charges": "+1/-1", "above_valence_band_eV": 0.95, "below_conduction_band_eV": 1.23}, {"charges": "-1/-2", "above_valence_band_eV": null, "below_conduction_band_eV": null}, {"charges": "-2/-3", "above_valence_band_eV": 2.01, "below_conduction_band_eV": 0.17, "kind": "hole localised at the defect"}], "formation_energy_with_fermi_level_at_valence_band_top_eV": {"+3": 1.67, "+2": 1.71, "+1": 1.96, "0": 3.37, "-1": 3.86, "-2": 5.03, "-3": 7.04}, "formation_energy_with_fermi_level_in_mid_gap_eV": 2.77, "growth_for_these_energies": {"favours_the_defect": "most", "chemical_potentials_from_elements_at_0_K_eV": {"In": -1.7}, "in_equilibrium_with": ["the phases into which the crystal would decompose, in its place", "elemental Se", "solid ZnIn₂S₄ from the Materials Project", "solid ZnIn₂Se₄ from the Materials Project", "solid ZnS from the Materials Project"]}, "opposite_growth": {"chemical_potentials_from_elements_at_0_K_eV": {"In": -0.54}, "in_equilibrium_with": ["the phases into which the crystal would decompose, in its place", "solid ZnIn₂S₄ from the Materials Project", "solid ZnIn₂Se₄ from the Materials Project", "solid ZnS from the Materials Project", "solid InSe from the Materials Project"], "adds_to_formation_energy_eV": 1.16}, "unpaired_electrons": {"+3": 0, "+2": 1, "+1": 0, "-1": 0, "-2": 1, "-3": 0}, "capture_of_a_carrier": {"charge_before": 0, "captures": "hole", "zero_phonon_line_eV": 1.41, "relaxation_energy_eV": 1.16, "mean_phonon_energy_meV": null, "huang_rhys_factor": null, "classical_barrier_to_nonradiative_capture_eV": null, "emission_peak_if_radiative_eV": null, "emission_width_at_300_K_eV": null}}, "ground_state": {"method": "r²SCAN+rVV10", "program": "our DFT code", "energy_above_hull_meV_per_atom": 18, "magnetic_order": "none"}, "notes_on_the_results": {"notes": ["Aligned by the mean electrostatic potential, HSE06's valence-band top lies 0.31 eV below r²SCAN+rVV10's, and its conduction-band bottom 0.21 eV above r²SCAN+rVV10's, whose gap is 1.67 eV with the supercell's settings. Unless it is said below, a deep level stays put while those edges move, so its depth changes by that edge's shift.", "The level (+1/−1) takes more than one electron at once (negative U), and there the charge 0 lies 0.46 eV higher. The level (−1/−2) isn't settled, since if the localised hole comes out too deep, it comes out too near the valence band. The crossing (−1/−3) doesn't depend on that, and lies 1.59 eV above the valence-band top. At the level (−2/−3) the hole is localised on a pair of Se that were 3.80 Å apart. Its energy is taken from the orbital that it empties, in the distorted cell with that orbital filled, since r²SCAN would spread it out, and moves with the valence-band top from r²SCAN to HSE06.", "At a charge of −3, its 2 nearest S (at first 2.48 Å away) move about 0.1 Å inwards, and its 2 nearest Se (at first 2.59 Å away) move about 0.2 Å inwards. At a charge of −1, one Se atom nearby moves 1.3 Å towards the site, and then has 1 Se at 2.48 Å, 1 Zn at 2.66 Å and 1 In at 2.70 Å. At a charge of +1, one Se atom nearby moves 3.2 Å, into the empty site, and then has 2 S at 2.30 Å and 1 Se at 2.91 Å. At a charge of +2, with one unpaired electron and 89% of the atoms' spin on two Se and two S, one Se atom nearby moves 2.9 Å, into the empty site, and then has 2 S at 2.30 to 2.48 Å and 1 Se at 2.51 Å. At a charge of +3, one S atom nearby moves 2.0 Å towards the site, and then has 1 S at 2.09 Å and 1 Se at 2.18 Å, and 4 atoms have between them formed 1 S–S bond of 2.09 Å, 1 S–Se bond of 2.18 Å and 1 Se–Se bond of 2.39 Å. At a charge of −2 the defect has the localised hole. It is shared by two Se, which close from 3.80 to 3.31 Å and hold 39% and 37% of its orbital.", "These energies put the crystal 18 meV per atom above its competing phases of other formulas, which is within the functional's error, so it is taken as level with them, which narrows the chemical potentials' range or fixes them.", "At a charge of 0 the defect can capture a hole from the valence-band top, which frees 1.41 eV. The atoms then rearrange, by 39.0 amu^½ Å in mass-weighted distance, and give 1.16 eV to phonons, so the emission peaks at 0.26 eV. Of that relaxation, 0.06 eV is the correction for the cell's size, mostly for the ions' polarisation beyond it. The motion and its forces are only those within the cell. An atom moves by 1.5 Å or more, so that distance is too long if a like site lies nearer. By the forces that set off that motion, the phonons' mean energy is 8 meV, and so the Huang–Rhys factor is 138. That makes the band 0.23 eV wide at half its height in the cold, and 0.58 eV at 300 K. The two states' parabolas cross 0.01 eV up, which is the classical barrier to capture without light. Any error in HSE06's gap passes into these energies. This capture is at the level (+1/0), 1.41 eV above the valence-band top and 0.77 eV below the conduction-band bottom. That isn't among the levels above, since the state at a charge of 0 misses being stable by 0.46 eV where it comes nearest. In that state, with one unpaired electron and 84% of the atoms' spin on two Se, one Se atom nearby moves 1.4 Å towards the site, and then has 1 S at 2.23 Å and 1 Zn at 2.55 Å. One pair of parabolas doesn't describe so long a move, so the phonons' energy, the Huang–Rhys factor and the barrier can't be trusted. By these energies so much of what the capture frees goes to phonons that it would hardly give light, so its peak and width are only for information. In our tests in GaN, this method's emission peaks were 0.15 to 0.9 eV too low.", "At a charge of +3 at least one starting structure didn't settle, or rearranged the whole cell, and is left out. At a charge of −1 or above, the vacancy's holes can bond the anions around it in many ways. So further starting structures brought those anions together, or moved one towards the empty site. The most promising new structures, if any, were also relaxed in r²SCAN+rVV10, and count where it finds them clearly lower. A still lower one isn't ruled out. That near the valence-band top, and at so high a charge, (+3/+2) and (+2/+1) may not lie in the gap at all, given the error of the correction for the cell's size.", "These numbers aren't settled, and are only for information. Counted from the valence-band top, the runs put the level (−1/−2) at 1.17 eV.", "The size correction reaches 2.5 eV, so the energy at a charge of −3 is less sure. The level (+3/+2) lies inside r²SCAN's own valence band, and would leave the gap if it moved with that edge to HSE06's. The level (+2/+1) lies inside r²SCAN's own valence band, and would leave the gap if it moved with that edge to HSE06's. The charge +2 is stable by only 0.11 eV, which is within this method's error, so it may not be stable at all. At a charge of +1 and +2 it has in effect become Se on In's site beside a vacancy of Se. No barrier to that change was calculated, so a plain vacancy may persist, with other levels. Only the nearest neighbours are listed, so longer bonds may be left out."]}, "run_times": {"this_property": ["Our DFT code, r²SCAN single point (7 atoms, 4×4×4 k-mesh): 13 s on 4 vCPUs (AMD EPYC).", "Our DFT code, r²SCAN single point (7 atoms, 294 k-points): 16 s on 16 vCPUs (AMD EPYC).", "Our DFT code, r²SCAN single point with band energies (7 atoms, 4×4×4 k-mesh, bands at 202 k-points): 14 s on 16 vCPUs (AMD EPYC).", "Our DFT code, r²SCAN single point with band energies (7 atoms, 4×4×4 k-mesh, bands at 7 k-points): 12 s on 4 vCPUs (AMD EPYC).", "Our DFT code, HSE06 single point (7 atoms, 4×4×4 k-mesh): 50 s on 16 vCPUs (AMD EPYC).", "Our DFT code, r²SCAN single point with band energies (7 atoms, 150 k-points, bands at 4 k-points): 27 s on 4 vCPUs (Intel Xeon).", "Our DFT code, r²SCAN DFPT Γ-point phonons, permittivity and Born charges with their ground state (7 atoms, 96 k-points, 294-point k-mesh for the density and further k-points of its own for the field's response): 85 s on 16 vCPUs (AMD EPYC).", "pydefect, finite-size charge corrections, 69 runs: 1 to 4 s each on 4 vCPUs, summing to 2.8 min.", "Its runs, timed or not, include those on the perfect crystal, and any on an element, but not those behind its hull of competing phases."]}}